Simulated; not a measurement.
{"formula": "LaTiO2N", "space_group": "P1", "property": "orbital make-up of the electronic states", "method": {"name": "r²SCAN, with Löwdin's projections of the states", "program": "our DFT code", "known_error": "In our tests on 61 crystals, our DFT code and VASP agreed within 0.05 eV on a centre and 1 point on a share nine times in ten, but another choice of orbitals often changes a share by 10 to 60% of itself, and typically moves a centre by 0.1 eV, or by 0.3 for an early metal's d and 0.7 for a metal's p."}, "notes": ["Our DFT code projects the states on free atoms' orbitals, made orthogonal by Löwdin's method, and our own script averages over energy, so counts and shares are approximate.", "A shell's centre is the mean energy of the middle 80% of its filled states, over all its element's atoms, and its marks are the means around their 10% and 90% points. Its count includes its share of the bonds, so a formally empty shell has one too.", "What a shell has below the lowest energy that is counted, as in the 2s bands of N, O and F, is left out, so its count can be short.", "Energies are from the valence-band top, and states are counted down to −12 eV. A shell may have gaps between its marks, so its centre is a mean and needn't be a level. Weight in a distant band can pull a mark far out, and the centre too.", "The shares of the highest filled and the lowest empty state are means over any states that are degenerate with them. Those within 0.3 eV can differ, since a flatter band nearby can outweigh that state.", "The rest of the states lies in shells that aren't named, such as most elements' outer s, or in no orbital, as between the atoms. Most metals' empty p shells aren't projected on, so their neighbours' counts and shares take in part of that weight.", "The d shell of La is wide enough to take in part of the neighbours' states, so its weight in the filled states can be too high.", "The f shell of La is empty in the free atom, so its count is mixed in from other states, and its weight in the filled states depends much on the projection."], "structure": {"cell": {"a": 5.589, "b": 5.604, "c": 7.863, "alpha": 89.87, "beta": 89.88, "gamma": 88.98}, "sites": [["La", "1a", 0, 0, 0], ["La", "1a", 0.0037, 0.9974, 0.4745], ["La", "1a", 0.495, 0.4955, 0.4725], ["La", "1a", 0.4972, 0.4913, 0.0036], ["Ti", "1a", -0.0016, 0.5002, 0.7458], ["Ti", "1a", 0.5023, 0.9956, 0.7341], ["Ti", "1a", 0.5106, 0.9865, 0.2393], ["Ti", "1a", 0.9926, 0.5045, 0.2356], ["O", "1a", 0.0514, 0.4282, 0.4814], ["O", "1a", 0.2447, 0.757, 0.7124], ["O", "1a", 0.2471, 0.229, 0.183], ["O", "1a", 0.2711, 0.2499, 0.7762], ["O", "1a", 0.4622, 0.0512, 0.4854], ["O", "1a", 0.5413, 0.9355, 0.9708], ["O", "1a", 0.7419, 0.7328, 0.6766], ["O", "1a", 0.7669, 0.2232, 0.7341], ["N", "1a", 0.2648, 0.7326, 0.2385], ["N", "1a", 0.743, 0.2484, 0.2198], ["N", "1a", 0.7603, 0.7512, 0.279], ["N", "1a", 0.9696, 0.5432, 0.9729]], "relaxed_in": "r²SCAN", "starting_structure": "a calculated one from the Alexandria database"}, "values": {"filled_shells": {"La 5d": {"electrons_per_atom": 1.2, "centre_eV": -3.8, "lower_mark_eV": -5.5, "upper_mark_eV": -1.5}, "La 4f": {"electrons_per_atom": 0.2, "centre_eV": -2.68, "lower_mark_eV": -4.8, "upper_mark_eV": -1.0}, "Ti 3d": {"electrons_per_atom": 2.0, "centre_eV": -4.09, "lower_mark_eV": -5.8, "upper_mark_eV": -1.7}, "O 2p": {"electrons_per_atom": 4.9, "centre_eV": -4.17, "lower_mark_eV": -5.7, "upper_mark_eV": -2.4}, "N 2p": {"electrons_per_atom": 4.0, "centre_eV": -2.34, "lower_mark_eV": -4.2, "upper_mark_eV": -0.9}}, "shares_within_0.3_eV_of_the_valence_band_top_percent": {"N 2p": 74, "Ti 3d": 11, "La 5d": 6, "La 4f": 3, "O 2p": 3, "the rest": 3}, "shares_within_0.3_eV_of_the_conduction_band_bottom_percent": {"Ti 3d": 89, "O 2p": 5, "La 5d": 3, "La 4f": 2, "the rest": 1}, "shares_of_the_highest_filled_state_percent": {"N 2p": 78, "Ti 3d": 10, "La 5d": 5, "La 4f": 3, "O 2p": 2, "the rest": 2}, "shares_of_the_lowest_empty_state_percent": {"Ti 3d": 92, "O 2p": 2, "La 5d": 2, "La 4f": 2, "the rest": 1}}, "ground_state": {"method": "r²SCAN", "program": "our DFT code", "energy_above_hull_meV_per_atom": 28, "magnetic_order": "none"}, "notes_on_the_results": {"notes": ["The remaining notes are on the crystal's structure and ground state.", "The crystal lies 28 meV per atom above another structure of this formula, one from the Materials Project in space group I2_12_12_1.", "At its size, the gap in r²SCAN is typically 20 to 40% too narrow, by our tests, and can be under half the real one."]}, "run_times": {"this_property": ["Our DFT code, r²SCAN single point with density of states (20 atoms, 120 k-points, 700-point k-mesh for the density of states): 2.0 min on 16 vCPUs (Intel Xeon)."]}}